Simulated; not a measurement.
{"formula": "BaPt4In", "space_group": "F-43m", "property": "relaxed structure and formation energy", "method": {"name": "r²SCAN", "program": "our DFT code", "known_error": "On alloys and other crystals with few anions or none in our tests, it missed measured formation enthalpies by 0.05 eV per atom and volumes by 1.5% on average. Its competing phases and elements may have used any of our builds. Put on one zero, their energies agreed within 0.13 meV per atom in nine of ten, but about one magnetic run in fifty ended in another state."}, "notes": ["A learned potential took the relaxation's first steps, and DFT finished it. No distortion of lower symmetry was looked for, except any that an order of spins or orbitals brings, so the crystal may be unstable against one.", "The values with spin–orbit coupling rest on a further run, with no atom moved. All the others leave it out. In our tests on six compounds, our DFT code and VASP differed by 0.01 eV per atom on average in the coupling's effect on the formation energy.", "The hull is built from a list of measured and predicted phases of these elements, in the same method. Most of those were relaxed by a learned potential and then loosely by DFT, which in a few left the potential's cell as it was.", "In our tests the cohesive energies of 22 transition metals missed by 0.4 eV per atom on average, and a compound carries its elements' errors in proportion.", "The states at the Fermi level are averaged over about 0.1 eV.", "The formation energy is relative to bcc Ba, fcc Pt and tetragonal In.", "Our list of phases has no other structure of this formula, so none was compared."], "structure": {"cell": {"a": 7.796}, "sites": [["Ba", "4a", 0, 0, 0], ["Pt", "16e", 0.6241, 0.6241, 0.6241], ["In", "4c", 0.25, 0.25, 0.25]], "relaxed_in": "r²SCAN", "before_relaxation": {"source": "a calculated one from the Alexandria database", "space_group": "F-43m", "cell": {"a": 7.868}, "sites": [["Ba", "4a", 0, 0, 0], ["Pt", "16e", 0.6241, 0.6241, 0.6241], ["In", "4c", 0.25, 0.25, 0.25]]}}, "values": {"formation_energy_eV_per_atom": -0.602, "energy_above_hull_meV_per_atom": 95, "cohesive_energy_eV_per_atom": 5.13, "band_gap_eV": 0.0, "states_at_fermi_level_per_eV_per_atom": 0.3, "unenhanced_sommerfeld_coefficient_mJ_per_K2_per_mol_of_atoms": 0.71, "density_g_per_cm3": 14.47, "volume_Å3_per_atom": 19.74, "magnetic_order": "none", "formation_energy_with_spin_orbit_eV_per_atom": -0.559, "band_gap_with_spin_orbit_eV": 0.0, "states_at_fermi_level_with_spin_orbit_per_eV_per_atom": 0.33, "dimensions_of_bonding": 3, "is_polar": false, "nearest_neighbours_Å": {"Pt–Pt": 2.74, "Ba–Pt": 3.23, "Pt–In": 3.23}, "neighbours": {"Ba": "12 Pt at 3.23 Å and 4 In at 3.38 Å", "Pt": "6 Pt (3 at 2.74 and 3 at 2.78 Å), 3 In at 3.23 Å and 3 Ba at 3.23 Å [icosahedron]", "In": "12 Pt at 3.23 Å and 4 Ba at 3.38 Å"}, "lowest_mixture_of_other_formulas": [{"formula": "BaPt2", "space_group": "Fd-3m", "share_of_atoms": 0.417, "formation_energy_eV_per_atom": -0.863, "structure_is_from": "the Materials Project"}, {"formula": "Pt3In2", "space_group": "P6_3/mmc", "share_of_atoms": 0.417, "formation_energy_eV_per_atom": -0.583, "structure_is_from": "the Materials Project"}, {"formula": "BaPt5", "space_group": "P6/mmm", "share_of_atoms": 0.167, "formation_energy_eV_per_atom": -0.566, "structure_is_from": "the Materials Project"}], "energy_above_that_mixture_meV_per_atom": 95}, "notes_on_the_results": {"notes": ["No lower state came from starting with parallel spins."]}, "run_times": {"relaxation_and_ground_state": ["The learned potential PET-MAD, first guess at the structure, which DFT may not use (6 atoms): 12 s on 4 vCPUs (AMD EPYC).", "Our DFT code, r²SCAN single point, 5 runs (6 atoms): from 7 s (7×7×7 k-mesh, light settings) to 11 s (9×9×9 k-mesh) on 4 vCPUs (Intel Xeon), summing to 48 s.", "Our DFT code, r²SCAN relaxation (6 atoms, 7×7×7 k-mesh, 3 steps): 10 s on 4 vCPUs (Intel Xeon).", "Our DFT code, r²SCAN single point with band energies (6 atoms, 7×7×7 k-mesh, bands at 72 k-points): 18 s on 4 vCPUs (Intel Xeon).", "Our DFT code, r²SCAN single point with density of states (6 atoms, 6×6×6 k-mesh, 12×12×12 k-mesh for the density of states): 17 s on 4 vCPUs (Intel Xeon).", "Our DFT code, r²SCAN+SOC single point with density of states (6 atoms, 6×6×6 k-mesh, 12×12×12 k-mesh for the density of states): 19 s on 16 vCPUs (Intel Xeon).", "Together these used 12 vCPU-minutes."]}}